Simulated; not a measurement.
{"formula": "RbB3O5", "space_group": "C2/c", "property": "spin–orbit splittings at the band edges", "method": {"name": "r²SCAN with spin–orbit coupling", "program": "dft", "known_error": "In our tests on 11 semiconductors with no atom heavier than tellurium, r²SCAN's split-off energies were typically 5% under the measured ones (in Carrier and Wei, arXiv:cond-mat/0403409), while its gaps are usually too narrow, and its spin splittings have had only one test against measurement (Sakano et al., arXiv:1205.3005)."}, "notes": ["The bands, and so the gap, were made self-consistent with spin–orbit coupling, with no atom moved.", "The crystal has an inversion, which with time reversal keeps every level twofold, so no band's spins are split.", "The remaining notes are on the crystal's structure and ground state.", "A real form can lie above another if it is made at high pressure or temperature. DFT can also misrank two forms, as r²SCAN puts rutile above anatase, and hcp Co above bcc.", "The gap in r²SCAN is typically 20 to 30% too narrow, by our tests."], "structure": {"cell": {"a": 9.852, "b": 8.873, "c": 9.193, "beta": 103.88}, "sites": [["Rb", "8f", 0.078, 0.1549, 0.4464], ["B", "8f", 0.0738, 0.4616, 0.9325], ["B", "8f", 0.1801, 0.2512, 0.8204], ["B", "8f", 0.2026, 0.492, 0.2358], ["O", "8f", 0.0819, 0.4916, 0.0971], ["O", "8f", 0.0911, 0.3036, 0.9041], ["O", "8f", 0.1546, 0.4418, 0.3644], ["O", "8f", 0.1865, 0.099, 0.799], ["O", "8f", 0.2454, 0.1489, 0.2431]], "relaxed_in": "r²SCAN", "starting_structure": "a calculated one from the Materials Project"}, "values": {"r²SCAN_gap_without_the_coupling_eV": 6.52, "r²SCAN_gap_with_the_coupling_eV": 6.52, "valence_top_at": "Γ", "conduction_bottom_at": "Γ", "valence_spin_splitting_meV": 0, "valence_spin_splitting_coefficient_α_eV_Å": 0, "conduction_spin_splitting_meV": 0, "conduction_spin_splitting_coefficient_α_eV_Å": 0}, "ground_state": {"method": "r²SCAN", "program": "dft", "energy_above_hull_meV_per_atom": 11, "magnetic_order": "none"}, "notes_on_the_results": {"notes": ["Without the coupling, neither edge is a threefold level that lies clear of the other bands, so no split-off energy is given.", "The remaining notes are on the crystal's structure and ground state.", "The crystal lies 11 meV per atom above another structure of this formula, one from the Materials Project in space group P2_12_12_1."]}, "run_times": {"this_property": ["r²SCAN+SOC single point with band energies (36 atoms, 30 k-points, with a search for the band edges over many further k-points): 22 s on 16 vCPUs (AMD EPYC)."]}}